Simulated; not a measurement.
{"series": "Loss of NEtMe from P(NEtMe)Z2 as a radical, in the gas", "what_changes": "the ligand Z, which stays", "about": "These values are gathered from the members' own records, and the series may have further members that aren't given here. A pair of members is compared in the methods that have both. The methods disagree on it if two put it in opposite orders, each by more than any stated margin, and it's otherwise too close to tell if one is within that margin. Signs are counted likewise. A percentage is null where the mean size is within the margin. Agreement between methods doesn't show that they're right.", "quantities": [{"quantity": "the reaction's enthalpy at 298 K, in kJ/mol", "methods_and_checks": ["Single points, in Gaussian bases, on PBE0-D3(BJ) structures, with shared vibrational and spin–orbit terms. CCSD(T) is in a triple-zeta basis, with MP2's correction to quadruple zeta. A member may never have been made. The check that follows covers only the members that are marked as within it. On 36 measured main-group bond enthalpies (nearly all to H, halogens or alkyls, and none of them to Ga or In), ωB97M-V is off by a mean of 10 kJ/mol (3.1%), and passes the marks that were set beforehand."], "members": [{"member": "PH2(NEtMe) (Z = H)", "ωB97M-V": 278.3, "PBE0-D3(BJ)": 263.1, "r²SCAN-D4": 244.0, "ωB97M(2)": 282.2, "CCSD(T)": 273.9}, {"member": "PMe2(NEtMe) (Z = Me)", "ωB97M-V": 293.3, "PBE0-D3(BJ)": 274.5, "r²SCAN-D4": 256.1, "ωB97M(2)": 297.8, "CCSD(T)": 291.2}, {"member": "PCl2(NEtMe) (Z = Cl)", "ωB97M-V": 305.3, "PBE0-D3(BJ)": 288.3, "r²SCAN-D4": 272.2, "ωB97M(2)": 311.4, "CCSD(T)": 304.4}, {"member": "P(NEtMe)3 (Z = NEtMe, ethylmethylamido)", "ωB97M-V": 289.3, "PBE0-D3(BJ)": 270.6, "r²SCAN-D4": 252.3, "ωB97M(2)": 293.8, "CCSD(T)": 290.7}], "agreement": {"margin": 4.0, "all methods": {"on_each_member's_sign": {"agree": 4, "disagree": 0}, "on_each_pair's_order": {"agree": 5, "disagree": 0, "too_close_to_tell": 1}}, "PBE0-D3(BJ) against ωB97M-V": {"on_each_member's_sign": {"agree": 4, "disagree": 0}, "on_each_pair's_order": {"agree": 5, "disagree": 0, "too_close_to_tell": 1}, "mean_difference": -17.4, "mean_absolute_difference_as_percent_of_the_mean_size": 6.0, "mean_absolute_difference_in_changes_between_members_as_percent_of_their_mean_size": 14.7}, "r²SCAN-D4 against ωB97M-V": {"on_each_member's_sign": {"agree": 4, "disagree": 0}, "on_each_pair's_order": {"agree": 5, "disagree": 0, "too_close_to_tell": 1}, "mean_difference": -35.4, "mean_absolute_difference_as_percent_of_the_mean_size": 12.1, "mean_absolute_difference_in_changes_between_members_as_percent_of_their_mean_size": 17.6}, "ωB97M(2) against ωB97M-V": {"on_each_member's_sign": {"agree": 4, "disagree": 0}, "on_each_pair's_order": {"agree": 5, "disagree": 0, "too_close_to_tell": 1}, "mean_difference": 4.75, "mean_absolute_difference_as_percent_of_the_mean_size": 1.6, "mean_absolute_difference_in_changes_between_members_as_percent_of_their_mean_size": 7.8}, "CCSD(T) against ωB97M-V": {"on_each_member's_sign": {"agree": 4, "disagree": 0}, "on_each_pair's_order": {"agree": 5, "disagree": 0, "too_close_to_tell": 1}, "mean_difference": -1.5, "mean_absolute_difference_as_percent_of_the_mean_size": 0.8, "mean_absolute_difference_in_changes_between_members_as_percent_of_their_mean_size": 21.9}}}, {"quantity": "the length of the bond that breaks, in Å", "methods_and_checks": ["Relaxed in PBE0-D3(BJ), in the DFT code. On 33 measured gas-phase bond lengths, PBE0-D3(BJ) is off by a mean of 0.009 Å (0.5%), and passes the marks that were set beforehand."], "members": [{"member": "PH2(NEtMe) (Z = H)", "PBE0-D3(BJ)": 1.697}, {"member": "PMe2(NEtMe) (Z = Me)", "PBE0-D3(BJ)": 1.701}, {"member": "PCl2(NEtMe) (Z = Cl)", "PBE0-D3(BJ)": 1.653}, {"member": "P(NEtMe)3 (Z = NEtMe, ethylmethylamido)", "PBE0-D3(BJ)": 1.736}]}]}